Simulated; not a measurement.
{"formula": "Cs3Sc3TiS8", "space_group": "R-3m", "property": "refractive index and optical absorption", "method": {"name": "r²SCAN+rVV10 by independent particles, moved to HSE06's gap, without excitons, local fields, phonons or spin–orbit coupling", "program": "dft", "known_error": "In our tests on 54 crystals with direct gaps over 1.2 eV, it missed the refractive index measured below the gap by 3% on average, while Abbe numbers were about a quarter too high, and absorption near the edge was often only half the measured."}, "notes": ["The onsets share the error of HSE06's gap. In our tests on 150 semiconductors to which it gave 1 to 4 eV, HSE06 missed the measured gap by 0.3 eV on average, and was up to about 1 eV too narrow in ionic ones.", "The remaining notes are on the crystal's structure and ground state.", "The gap in r²SCAN+rVV10 is typically 20 to 30% too narrow, by our tests."], "caution": "Some of these results are doubtful; see the notes after them.", "values": {"refractive_index_at_long_wavelengths": 2.41, "electronic_permittivity": 5.79, "refractive_index_at_589_nm": 2.85, "refractive_index_at_589_nm_by_polarisation": {"across c": 3.02, "along c": 2.46}, "birefringence_at_long_wavelengths": 0.196, "birefringence_at_589_nm": 0.558, "abbe_number": null, "onset_of_direct_absorption_at_1_per_μm_eV": 2.08, "onset_above_band_gap_eV": 0.16, "onset_of_direct_absorption_at_10_per_μm_eV": 2.73, "direct_absorption_at_589_nm_per_μm": 2.0, "efficiency_of_an_ideal_solar_cell_0.5_μm_thick_by_direct_absorption_percent": 19.8}, "structure": {"cell": {"a": 7.478, "c": 24.234}, "sites": [["Cs", "9d", 0.5, 0, 0.5], ["Sc", "9e", 0.5, 0, 0], ["Ti", "3a", 0, 0, 0], ["S", "6c", 0, 0, 0.2755], ["S", "18h", 0.1598, 0.8402, 0.0566]], "relaxed_in": "r²SCAN+rVV10", "starting_structure": "a calculated one from the Alexandria database"}, "ground_state": {"method": "r²SCAN+rVV10", "program": "dft", "energy_above_hull_meV_per_atom": 47, "magnetic_order": "none"}, "notes_on_the_results": {"notes": ["Every transition is moved up by 0.70 eV, which makes the least direct gap 1.92 eV, as in HSE06. That is also its band gap.", "The transition across r²SCAN+rVV10's least direct gap, at Γ, is weak: its Kane energy 2|p|²/m is 0.04 eV, as a mean over polarisations (0.05 across c and 0.00 along c). That is summed over the 2 transitions within about 0.03 eV of the lowest. The first transition at that point whose mean Kane energy is 1 eV or more lies 1.18 eV higher.", "Some polarisation reaches 1 per μm at 2.07 eV, and at 2.33 eV all of them do, a spread of 0.27 eV. By axis, it is first reached at 2.07 eV across c and 2.33 eV along c.", "Up to 9 eV, the mean ε₂, smoothed by 0.1 eV, has peaks of 4.4 at 3.3 eV, 4.9 at 4.0 eV, 7.4 at 5.9 eV and 4.1 at 8.6 eV.", "Light of 589 nm lies above the direct gap, so the index there is the real part of a complex one, which we haven't tested and which can change fast with the wavelength. The mean index rises by 0.1175 from 656 to 486 nm, for an Abbe number of 15.7, which doesn't count, since the crystal absorbs at or near those wavelengths.", "Sunlight (AM1.5G) offers 16.5 mA/cm² above the band gap of 1.92 eV, of which a film 500 nm thick on a mirror, with no reflection at its front, absorbs 13.3. With only the radiative loss of a perfect absorber with that gap, a film's efficiency would be 19.8%."]}, "run_times": {"this_property": ["HSE06 single point with band energies (15 atoms, 50 k-points, bands at 2 k-points): 65 s on 16 vCPUs (Intel Xeon).", "r²SCAN+rVV10 single point with independent-particle optics (15 atoms, 4×4×4 k-mesh, 151 bands, k·p interpolation between the k-points): 90 s on 4 vCPUs (Intel Xeon).", "r²SCAN+rVV10 single point with independent-particle optics (15 atoms, 4×4×4 k-mesh, 1 k-point for the optics, 43 empty bands): 49 s on 4 vCPUs (Intel Xeon).", "Together these used 27 vCPU-minutes."]}}